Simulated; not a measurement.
{"formula": "MnPd14Sb", "space_group": "P4/mmm", "property": "electric field gradients and quadrupole couplings", "method": {"name": "r²SCAN", "program": "our DFT code", "known_error": "In our tests on 74 crystals, none a known magnet or with a U, 83 quadrupole couplings lay typically 10% from the measured ones, but small ones can be far off, and in four salts with nearly degenerate d orbitals Fe's Mössbauer splittings were mostly 1.6 to 3 times too large."}, "notes": ["The gradients are for atoms at rest. Vzz is the tensor's principal value of largest size. A coupling is the size of eQVzz/h, for the isotope's tabulated quadrupole moment Q (Stone, IAEA, INDC(NDS)-0833, 2021). A site's number counts its element's sites in the structure's order.", "Spin–orbit coupling is left out, which can move the gradients at and beside Sb. In our tests it moved some heavy elements' by next to nothing, and Bi's in Bi₂Se₃ by over half.", "The gradients are those of the magnetic state, whose order, uneven filling of the orbitals or slight distortion can give a site a gradient or an asymmetry that the structure's symmetry forbids. Where it makes a site's atoms differ, the largest is given. An NQR line leaves out the hyperfine field of that order, which would split it.", "The remaining notes are on the crystal's structure and ground state.", "r²SCAN can give a metal moments that are too large, or that the real one lacks, and can choose the wrong order."], "caution": "Some of these results are doubtful; see the notes after them.", "values": {"sites": {"Mn": {"Vzz_1e21_V_per_m2": -0.59, "asymmetry": 0.0, "isotope": "55Mn", "quadrupole_coupling_size_MHz": 4.69, "highest_NQR_line_MHz": 1.41}, "Pd1": {"Vzz_1e21_V_per_m2": -2.59, "asymmetry": 0.0, "isotope": "105Pd", "quadrupole_coupling_size_MHz": 41.3, "highest_NQR_line_MHz": 12.4}, "Pd2": {"Vzz_1e21_V_per_m2": -3.46, "asymmetry": 0.0, "isotope": "105Pd", "quadrupole_coupling_size_MHz": 55.2, "highest_NQR_line_MHz": 16.6}, "Pd3": {"Vzz_1e21_V_per_m2": null}, "Pd4": {"Vzz_1e21_V_per_m2": -4.21, "asymmetry": 0.93, "isotope": "105Pd", "quadrupole_coupling_size_MHz": 67.2, "highest_NQR_line_MHz": 18.0}, "Pd5": {"Vzz_1e21_V_per_m2": 2.71, "asymmetry": 0.42, "isotope": "105Pd", "quadrupole_coupling_size_MHz": 43.2, "highest_NQR_line_MHz": 12.5}, "Sb": {"Vzz_1e21_V_per_m2": -3.23, "asymmetry": 0.0, "Vzz_axis": "along c", "isotope": "121Sb", "quadrupole_coupling_size_MHz": 42.4, "highest_NQR_line_MHz": 12.7}}}, "structure": {"cell": {"a": 5.594, "c": 7.767}, "sites": [["Mn", "1a", 0, 0, 0], ["Pd", "1b", 0, 0, 0.5], ["Pd", "1d", 0.5, 0.5, 0.5], ["Pd", "2e", 0, 0.5, 0.5], ["Pd", "2f", 0, 0.5, 0], ["Pd", "8r", 0.2487, 0.2487, 0.2483], ["Sb", "1c", 0.5, 0.5, 0]], "relaxed_in": "r²SCAN", "starting_structure": "a calculated one from the Alexandria database"}, "ground_state": {"method": "r²SCAN", "program": "our DFT code", "energy_above_hull_meV_per_atom": 11, "magnetic_order": "antiferromagnetic"}, "notes_on_the_results": {"notes": ["In 10²¹ V/m², Vzz comes out as −0.39 (asymmetry 0.35) at Pd3. That isn't given as a value, since it changes much with the k-points.", "By Löwdin's projections, Sb's p orbital along the axis of Vzz holds 1.05 electrons, and the two across it 1.04 each on average. These counts move charge from anions to cations, so they compare only between sites with like neighbours, and to about 0.03 electron. In our tests an imbalance of under 0.2 electron followed the gradient poorly.", "The gradient at Pd1, Pd2, Pd4 and Pd5 is what is left of large parts that cancel. In our repeats of gradients over 0.3 × 10²¹ V/m² that passed our other checks, our DFT code's and VASP's sizes differed by over a quarter at 3 of 36 sites of Pd and 12 of 55 of Pt.", "At Mn, Pd1, Pd2, Pd4 and Pd5, a coarser mesh of k-points may change the gradient by up to a quarter, or by 0.04 × 10²¹ V/m² where it is small.", "Where the asymmetry is near 1, Vzz's sign and axis say little."]}, "run_times": {"this_property": ["Our DFT code, r²SCAN single point with electric field gradients, 2 runs (32 atoms, spin-polarised): 54 s (108 k-points) and 92 s (200 k-points) on 16 vCPUs (Intel Xeon).", "Our DFT code, r²SCAN single point (32 atoms, 432 k-points, spin-polarised): 2.3 min on 16 vCPUs (AMD EPYC).", "Together these used 76 vCPU-minutes."]}}